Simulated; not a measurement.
{"formula": "MgAg5Ga2", "space_group": "I4/mmm", "property": "optical response and colour of a metal", "method": {"name": "r²SCAN", "program": "dft", "known_error": "In our tests on 21 metals, its reflectance near 633 nm missed the measured one by 4 percentage points in the median, but by 19 to 28 in copper, TiN and AuAl₂, and in an earlier test by 38 in VN."}, "notes": ["The spectrum is that of independent particles, without local fields or spin–orbit coupling. The free electrons' damping isn't calculated, but taken as 0.1 eV. The transitions between bands are smeared by 0.1 eV, and their lifetimes, which would smooth peaks and dips, are left out.", "A reflectance is a flat surface's at normal incidence, and the colour is that of its mirror reflection in daylight. They and ε are means over polarisations. The film is free-standing and has that mean ε, and the sunlight is AM1.5G. The sphere is far smaller than the wavelength, and a value for a range is a mean over photon energy. The dip is the lowest clear local minimum from 390 to 750 nm, and its place is only rough.", "r²SCAN puts the filled d bands of Ag too high, so any transitions from them begin too low, in a true metal by some tenths of an eV.", "The lowest plasmon is taken as the first energy at which ε₁ rises through zero with an ε₂ under 2, or under 5 if that zero is sharp. The strongest peak of energy loss can lie far higher. Over 8 eV ε₁ often grazes zero, so the plasmon can be many eV wide, and another zero could have counted. Its energy hasn't been tested against measurement."], "caution": "The crystal's structure or ground state is in some doubt; see the notes after the results.", "values": {"unscreened_plasma_energy_of_free_electrons_eV": 7.93, "least_unscreened_plasma_energy_over_polarisations_eV": 7.73, "polarisation_of_plasmon_and_onset": "none, as they are those of the mean ε", "lowest_plasmon_eV": 9.28, "interband_onset_eV": null, "reflectance_percent": {"450 nm": 58, "550 nm": 80, "633 nm": 87, "650 nm": 88}, "permittivity_at_633_nm": {"ε1": -20, "ε2": 6.8}, "dip_in_reflectance": {"wavelength_nm": 440, "reflectance_percent": 58}, "interband_ε2": {"0.5 eV": 65, "0.75 eV": 41, "1 eV": 36, "1.25 eV": 27, "1.5 eV": 14, "2 eV": 5.8, "3 eV": 8.5, "5 eV": 3.5}, "plasmonic_quality_−ε1/ε2_at_633_nm": 3.0, "colour_CIELAB": {"L*": 92, "a*": -2, "b*": 16, "C*": 16}, "sunlight_absorbed_by_an_opaque_piece_percent": 17, "daylight_through_a_10_nm_film_percent": 39, "width_of_hyperbolic_range_eV": 0.0, "absorption_of_a_small_sphere_in_water_um2_per_um3": {"400 to 700 nm": 20, "700 to 1350 nm": 1.5}, "mean_interband_ε2_from_800_to_2500_nm": 34}, "structure": {"cell": {"a": 5.955, "c": 7.715}, "sites": [["Mg", "2a", 0, 0, 0], ["Ag", "2b", 0, 0, 0.5], ["Ag", "8f", 0.25, 0.25, 0.25], ["Ga", "4c", 0, 0.5, 0]], "relaxed_in": "r²SCAN", "starting_structure": "a calculated one from the Alexandria database"}, "ground_state": {"method": "r²SCAN", "program": "dft", "energy_above_hull_meV_per_atom": 39, "magnetic_order": "none"}, "notes_on_the_results": {"notes": ["The free electrons' plasma energy is 7.93 eV (7.7 across c and 8.3 along c). With the transitions between bands, the lowest plasmon lies at 9.28 eV, where the mean ε₁ rises through zero and ε₂, with the free electrons' part, is 1.8.", "Up to 8 eV, the mean ε₂ of the transitions between bands has a local peak of 8.6 at 3.0 eV. It is already over 1 at 0.3 eV, the lowest energy that is looked at, so no onset is given. A clear window, in which it stays under 1 just above the plasmon, is looked for only where the plasmon lies under 5 eV.", "At 633 nm, depending on the polarisation, it reflects 86% across c and 91% along c, a contrast of 5 points.", "The absorption of a small sphere of it in water has no strong, clear peak between 0.5 and 5 eV, but rises to 133 μm² per μm³ by 5 eV. The sphere's plasmon needs ε₁ near −3.5 and a small ε₂.", "The remaining notes are on the crystal's structure and ground state.", "The crystal's relaxation moved far from the starting structure."]}, "run_times": {"this_property": ["r²SCAN single point with independent-particle optics (8 atoms, 432 k-points, 108 bands, k·p interpolation between the k-points): 62 s on 4 vCPUs (AMD EPYC)."]}}